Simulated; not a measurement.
{"defect": "F in place of O", "place": "9.0 Å from the electrode's outer plane at interface 2, in the orthorhombic Hf₀.₅Zr₀.₅O₂", "stack": "orthorhombic Hf₀.₅Zr₀.₅O₂ between W(001) electrodes", "series": ["F in place of O, in a stack of orthorhombic Hf₀.₅Zr₀.₅O₂ between W(001) electrodes, by its depth", "Impurities in place of O in the middle of the oxide, in a stack of orthorhombic Hf₀.₅Zr₀.₅O₂ between W(001) electrodes, by the element", "F in place of O in the middle of the oxide, for orthorhombic Hf₀.₅Zr₀.₅O₂ between electrodes, by the electrode"], "model": "The clean cell has 258 atoms and an area of 133 Å², with sides of 11.4 and 11.7 Å. It repeats the electrode and the oxide with no vacuum, so it's a shorted capacitor with two interfaces, whose outer planes of metal are 18.3 Å apart. The electrode is 6 atomic planes of bcc W(001). It's strained by +3.0% and −1.2% in the plane, to fit the oxide, which has r²SCAN's lattice. The oxide has its exact formula, with no further oxygen for the electrode. Its interior is polarised across the layers, from interface 2 towards interface 1, and its planes of Hf and Zr alternate. From interface 1 to 2, its planes of 10 cations have 10, 20, 20, 20, 20, 18 and 12 O atoms before, between and after them. At interface 2 the electrode has drawn O outwards, so that the oxide's outer layers there are rebuilt and have O vacancies of their own. The learned potential PET-MAD annealed its faces from 2200 K, with springs that kept the electrode whole and the layers from mixing. r²SCAN took the lowest of 3 such stacks, tried 14 local disturbances on it (none of the last round lowered it by over 0.06 eV), and relaxed its atoms and period. It is one model, and a real interface has many structures.", "method": "Plane-wave PAW DFT, with waves that fade out about a cutoff of 510 eV and end at 561, a shifted 2×2×1 k-mesh and 0.2 eV of Gaussian smearing, extrapolated to none. The meta-GGA r²SCAN and the screened hybrid HSE06 each relaxed all the atoms, and the meta-GGA LAK is a single point on r²SCAN's structures. Each functional's last run had a search for lower electronic states, and a free spin unless a note says otherwise. A hybrid gives the oxide the widest gap of these, and is the least suited to the metal. The learned potential PET-MAD relaxed 14 starts at this site. r²SCAN relaxed 3 of the resulting forms, and then the lowest with its ions moved as for a higher and a lower charge. HSE06 began from r²SCAN's lowest, from any near rival of another charge, and with those moves if a level lay near the Fermi level. Before r²SCAN's lowest form was chosen, another learned potential relaxed 64 distortions of the best so far, which gave no new form to try. The lattice is the clean stack's. Every formation energy includes r²SCAN's step to a 4×4×1 mesh, which is −0.00 eV. The oxide's band edges are its bulk's in the same functional, lined up by the potential at its inner atoms. The cell is neutral, so any charge on the defect comes from the electrodes, whose Fermi level sets it. Every value is for this cell's 7.5 × 10¹³ defects per cm², with no correction to a lone defect. Inside the oxide that density favours smaller charges, lowers a positive defect's levels and raises a negative one's. No value has vibrations or temperature.", "known_errors": "Against 10 measured barriers for electrons, in stacks with stoichiometric interfaces, HSE06 was 1.34 eV off on average (42% of their size), mostly too low. That failed our check, as it did no better between like cases than predicting no change. Against 8 measured barriers for electrons, in stacks with oxidised interfaces, HSE06 was 0.80 eV off on average (25% of their size), mostly too low. That failed our check, as it did no better between like cases than predicting no change. A defect's shift of the barrier had the measured sign in 9 of 9 cases in HSE06, as a median over sites, though 7 of those medians were under 0.1 eV. No formation energy or size of a shift was checked. Where this model's barriers differ from a real gate's, a defect inside the oxide can take another charge there, and its energy differs by about its charge times that. In r²SCAN, doubling the cell's area (at one k-point) lowered the formation energies of charged defects inside the oxide by 0.07 to 0.21 eV in HfO₂ (four cases, averaging 3.5% of their mean size) and by 0.4 to 0.5 eV in SiO₂ (three, 23%). It moved two in amorphous Al₂O₃ by −0.1 and +0.7 eV, the second of which had rebuilt the small cell's glass, and two at an interface by up to 0.06 eV. A harder search, from other random starts, agreed within 0.02 eV in 22 of 23 sampled cases, and lowered one O vacancy in a glass by 1.4 eV (23%). Both used only PET-MAD. Further starts from another learned potential lowered 5 of 50 cases by over 0.1 eV, by a median of 0.4 eV (19%) and up to 4.8, and the method says whether this case had those. No search annealed, so a lower form can still be missed, above all in a glass.", "conventions": "A formation energy exchanges atoms with F₂ molecules and O₂ molecules. Edges and peaks count from the Fermi level, and the near atoms' places from the defect, with z rising through the oxide from interface 1 to 2. The barrier runs from the Fermi level to the oxide's conduction edge, and HSE06's is for its own relaxed stack. The bands' shift fades towards a far electrode because the two are shorted. A peak is one in the density of Kohn–Sham states on the oxide's atoms near the defect, between −5 and +2.8 eV, and isn't a charge transition level. An orbital of both spins that lay wholly on those atoms would count as two states. The defect's charge state counts from the clean site, and is inferred from the count of electrons, the spin and the electrode's gain of Bader electrons, where those agree. Other charge states are given if they were found within 0.7 eV in r²SCAN, or 0.35 in HSE06. The electrode's gain is a tenth to four fifths of the charge, since the oxide's polarisation offsets part of it, and its outer layer can take part.", "the_site_in_the_clean_stack_in_r²SCAN": [{"atom": "O176", "bonds_angstrom": ["Zr 2.05", "Hf 2.07", "Zr 2.18"], "bader_charge": -1.34}], "formation_energy_eV": {"HSE06": 0.25, "LAK": 0.15, "r²SCAN": 0.26}, "inferred_charge_state": {"HSE06": "+1", "LAK": "+1", "r²SCAN": "+1"}, "electron_barrier_of_the_clean_interface_eV": {"HSE06": 1.57, "LAK": 1.29, "r²SCAN": 1.24}, "agreement_of_the_functionals": {"formation_energy": "the same sign in all, with a spread of 0.11 eV, or 50% of its mean size"}, "relaxed_structure": {"HSE06": {"bonds_angstrom": {"F259": {"Zr187": 2.17, "Hf157": 2.2, "Zr186": 2.36}}, "largest_move_of_a_host_atom_angstrom": {"within 5 Å": 0.17, "beyond": 0.13}, "near_atoms_angstrom": {"F259": [0.0, 0.0, 0.0], "Zr187": [1.98, -0.06, 0.87], "Hf157": [-0.73, 0.97, -1.83], "Zr186": [-1.83, -1.22, 0.85], "O162": [-2.42, 0.35, -0.46], "O178": [1.7, 1.96, -0.04], "O206": [-0.53, -1.05, 2.41], "O175": [-0.71, -2.61, -0.08], "O146": [-0.6, -1.03, -2.46], "O166": [1.94, -1.89, -0.5], "O167": [-1.0, 2.56, -0.49], "O207": [1.14, 0.95, 2.49], "O147": [1.16, 0.97, -2.58], "Hf156": [0.43, -2.64, -1.8], "O191": [-2.36, 0.63, 2.14], "O195": [2.35, -1.69, 2.04], "Hf217": [-0.7, 0.88, 3.39]}}, "r²SCAN": {"bonds_angstrom": {"F259": {"Zr187": 2.16, "Hf157": 2.19, "Zr186": 2.36}}, "largest_move_of_a_host_atom_angstrom": {"within 5 Å": 0.17, "beyond": 0.13}}}, "electrons": {"HSE06": {"oxide_edges_nearest_the_defect_in_the_clean_stack_eV": {"valence": -4.21, "conduction": 1.36}, "those_edges_as_the_layer_of_defects_shifts_them_eV": {"valence": -4.34, "conduction": 1.22}, "peaks_that_it_adds_in_that_gap": "none found", "bader_electrons_gained_by_the_electrode": 0.24, "bader_charges": {"F259": -0.82, "Zr187": 2.75, "Hf157": 2.79, "Zr186": 2.74}, "their_changes_from_the_clean_stack": {"Zr187": 0.01, "Hf157": 0.01, "Zr186": 0.0}, "spin_on_the_near_atoms_muB": 0.0, "shift_of_the_oxide's_bands_eV_by_distance_from_that_interface": {"4 Å": -0.11, "7 Å": -0.14, "9 Å": -0.14, "12 Å": -0.1, "14 Å": -0.07}}, "LAK": {"oxide_edges_nearest_the_defect_in_the_clean_stack_eV": {"valence": -3.53, "conduction": 1.04}, "those_edges_as_the_layer_of_defects_shifts_them_eV": {"valence": -3.67, "conduction": 0.91}, "peaks_that_it_adds_in_that_gap": "none found", "bader_electrons_gained_by_the_electrode": 0.25, "bader_charges": {"F259": -0.82, "Zr187": 2.75, "Hf157": 2.79, "Zr186": 2.73}, "their_changes_from_the_clean_stack": {"Zr187": 0.01, "Hf157": 0.01, "Zr186": 0.0}, "spin_on_the_near_atoms_muB": 0.0, "shift_of_the_oxide's_bands_eV_by_distance_from_that_interface": {"4 Å": -0.1, "7 Å": -0.14, "10 Å": -0.13, "12 Å": -0.1, "14 Å": -0.07}}, "r²SCAN": {"oxide_edges_nearest_the_defect_in_the_clean_stack_eV": {"valence": -3.45, "conduction": 1.01}, "those_edges_as_the_layer_of_defects_shifts_them_eV": {"valence": -3.58, "conduction": 0.88}, "peaks_that_it_adds_in_that_gap": "none found", "bader_electrons_gained_by_the_electrode": 0.23, "bader_charges": {"F259": -0.81, "Zr187": 2.71, "Hf157": 2.74, "Zr186": 2.69}, "their_changes_from_the_clean_stack": {"Zr187": 0.01, "Hf157": 0.01, "Zr186": 0.0}, "spin_on_the_near_atoms_muB": 0.0, "shift_of_the_oxide's_bands_eV_by_distance_from_that_interface": {"4 Å": -0.1, "7 Å": -0.14, "10 Å": -0.13, "12 Å": -0.1, "14 Å": -0.06}}}, "run_times": ["search of the defect's forms with the learned potential PET-MAD (258 atoms): 174 s on 16 vCPUs (AMD EPYC).", "relaxation with r²SCAN (258 atoms): 137 s on 16 vCPUs (AMD EPYC).", "single point with r²SCAN, 4 runs (258 atoms): 420 to 1,034 s each on 32 vCPUs (AMD EPYC, Intel Xeon).", "relaxation with r²SCAN, 5 runs (258 atoms): 848 to 1,941 s each on 32 vCPUs (AMD EPYC, AMD EPYC 9755).", "relaxations with a learned potential, and not DFT (258 atoms): 9 s on one shared H100.", "single point with HSE06, 2 runs (258 atoms): 244 to 260 s each on one H100.", "relaxation with HSE06 (258 atoms): 38 s on one H200.", "single point with HSE06 (258 atoms): 208 s on one H200.", "relaxation with HSE06 (258 atoms): 62 s on one H100.", "single point with LAK, 2 runs (258 atoms): 1,555 to 3,911 s each on 32 vCPUs (AMD EPYC, AMD EPYC 9755)."]}